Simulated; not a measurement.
{"material": "amorphous SiO₂/largely crystalline HfO₂ with an oxide layer of 75% Pm and 25% Sn", "family": "dipole layers between amorphous silica and largely crystalline hafnia", "design": {"dopant": "Sn", "codopant": "Pm", "share": 75}, "added_cations_1e14_per_cm2": {"Pm": 5.44, "Sn": 1.81}, "method": "Learned potentials made this structure. NEP89 quenched the two films, and PET-MAD relaxed them, and then, with every mass set to 25 u, melted the middle of the stack at 5000 K, held it at 3200 K for 4.5 ps, cooled it to 1400 K in 9 ps and then to 100 K, and relaxed it. r²SCAN in our DFT code at 500 eV (PAW, Γ point, dipole correction) then relaxed it for up to 12 steps, towards 0.12 eV/Å. Atoms tagged 0 stayed where the potentials put them, and those tagged 2 moved as one body. The undoped stacks' and crystalline oxides' values were calculated beforehand in our DFT code, with the same PAW files. A threshold shift is the vacuum step of a blank, which is the same stack with a layer of HfO₂, less this stack's. The learned potential is poor for open 4f shells, so it melted La in place of Pm, and only the DFT relaxation tells the two apart. There Pm is trivalent, with its 4f electrons held in the core, so their levels are left out of the gap.", "check_against_measurements": "This method missed its check: for six elements, differences between mean shifts were 0.32 V off, where 0.25 was allowed and predicting no change gives 0.44. That supports a large change's direction, and not its size. The other quantities are unchecked. No measured shift was compared for Pm. No measured shift was compared for Sn.", "limits": "There is no silicon channel, gate metal or fixed charge, and the layer was put at the interface by hand. The potentials have no explicit long-range electrostatics. PET-MAD's energies favour large dipoles more than r²SCAN's do, so it probably exaggerates differences between layers. The slab's free faces can set its gap. The melt's height is fixed by an assumed volume for each oxide, which the added thickness mostly repeats.", "note": "This is one small glass. Its step scatters from glass to glass by 0.6 to 1.2 V, depending on the layer, so only the mean of many is a prediction. A state's shares are as our DFT code divides it among the atoms, and another division would give other shares.", "caution": "Some of these results are doubtful; see the notes after them.", "zero_of_the_shifts": "The blank only adds HfO₂ to HfO₂, which should shift nothing, yet its vacuum step lies 0.26 ± 0.05 V from that of the stack with no layer, for an unknown cause. So the zero of these shifts is unsure by about that much, and those from the blank were mostly more negative than the measured ones.", "threshold_shift_of_all_cells_V": {"mean": -0.425, "standard_error": 0.08, "cells": 123, "mean_from_the_stack_with_no_layer": -0.168}, "r2SCAN": {"vacuum_step_hafnia_less_silica_eV": 0.598, "slab_gap_eV": 1.926, "highest_filled_state_shares": {"O": 0.95, "Si": 0.0, "Hf": 0.04, "Sn": 0.0, "Pm": 0.0}, "lowest_empty_state_shares": {"O": 0.59, "Si": 0.07, "Hf": 0.0, "Sn": 0.34, "Pm": 0.01}, "threshold_shift_V": -1.372, "largest_force_left_eV_per_angstrom": 0.082, "dopants": {"Pm": {"effective_coordination_number": 5.69, "oxygen_bond_angstrom": 2.397, "share_of_its_oxygens_on_Si": 0.4, "share_of_its_oxygens_on_Hf": 0.56}, "Sn": {"effective_coordination_number": 3.95, "oxygen_bond_angstrom": 1.977, "share_of_its_oxygens_on_Si": 0.88, "share_of_its_oxygens_on_Hf": 0.0}}, "Si_O_Si_bridges": 40, "oxygens_on_one_Si": 16, "O_O_bonds": 0}, "structure_from_the_learned_potentials": {"cell_angstrom": [10.5, 10.5, 29.0], "elements": "O O O O O O Si O O O O Si O Si O O O O O O Si Si O O O Si O O Si Si O O Si O O O Si Si O O O Si O Si O Si O O O O O Si Si Si O O Si Si O Si O Si O Si O O O Si O O O Si O O O Hf O O O Hf Hf Hf O O O Hf Hf O O O O O O O O O O O Hf O O Hf O Hf O Hf O O Hf Hf O O Hf O O Hf Hf Hf O O O O O Hf Hf Hf O O O O O O Hf O O O Hf Hf O O Hf Hf O O O Sn O Pm Pm Pm O O O O Pm Pm O O Sn O O O O Pm O", "tags": "100011010110110101000100011010111101001101001011100110001101101100100010121122221211212212122221111112212112212121122112222121111212211211122212111111111111111111111", "positions_angstrom": [[0.661, 5.631, 12.578], [0.661, 9.747, 8.0], [6.392, 0.08, 5.736], [7.056, 6.276, 7.625], [9.632, 3.661, 12.3], [6.786, 4.421, 9.716], [3.548, 4.322, 8.247], [6.554, 7.627, 13.163], [1.014, 5.761, 5.378], [8.468, 6.416, 14.557], [2.208, 4.186, 18.274], [2.032, 4.522, 5.676], [7.304, 5.308, 12.38], [6.953, 9.845, 9.657], [0.21, 8.219, 5.882], [8.871, 2.249, 9.333], [8.786, 9.761, 6.725], [3.6, 5.415, 9.419], [6.623, 9.384, 8.15], [3.448, 2.837, 8.895], [7.683, 5.137, 8.556], [7.052, 6.172, 13.792], [4.848, 4.446, 7.278], [6.923, 8.059, 5.8], [3.56, 4.6, 5.025], [10.33, 6.116, 9.374], [4.987, 4.395, 11.503], [0.083, 6.417, 7.789], [1.516, 10.14, 9.314], [8.781, 2.547, 7.75], [8.514, 10.282, 9.576], [3.143, 6.254, 11.877], [5.915, 8.039, 11.756], [5.836, 5.592, 14.66], [0.452, 0.403, 5.622], [1.636, 3.161, 11.95], [10.4, 6.648, 6.179], [6.131, 1.59, 6.303], [0.488, 4.765, 10.09], [4.219, 7.987, 15.88], [1.228, 3.154, 5.228], [0.518, 4.279, 11.662], [7.602, 1.926, 6.862], [0.953, 1.858, 6.189], [0.411, 7.399, 10.206], [5.069, 4.354, 5.671], [8.741, 5.955, 9.517], [2.233, 9.295, 10.565], [7.179, 2.805, 11.835], [2.431, 1.623, 6.798], [10.278, 2.245, 7.243], [2.72, 2.374, 12.955], [9.432, 0.964, 10.145], [3.51, 1.493, 7.99], [5.62, 2.829, 5.351], [5.017, 1.381, 7.456], [5.443, 8.041, 16.914], [6.617, 4.248, 11.363], [8.871, 6.285, 5.692], [4.266, 5.695, 10.86], [0.542, 0.741, 9.975], [7.275, 6.494, 6.034], [5.381, 6.854, 10.771], [8.595, 2.386, 12.535], [2.263, 4.556, 7.288], [8.531, 4.134, 7.618], [5.743, 0.358, 10.075], [10.399, 9.663, 6.555], [6.222, 5.468, 5.279], [3.064, 0.186, 8.799], [8.563, 1.955, 14.049], [7.186, 9.444, 6.615], [0.296, 10.283, 16.404], [3.956, 10.248, 23.963], [0.229, 2.738, 15.757], [9.147, 8.003, 19.779], [9.192, 2.601, 21.962], [7.452, 7.808, 23.918], [7.458, 10.25, 23.966], [5.703, 3.849, 23.546], [5.688, 2.892, 19.792], [7.454, 1.19, 22.44], [6.956, 7.718, 16.492], [7.535, 1.46, 20.268], [3.953, 2.555, 23.913], [0.459, 0.115, 18.481], [3.958, 6.435, 22.44], [9.205, 0.071, 22.152], [1.767, 5.189, 15.588], [3.952, 4.998, 23.971], [0.491, 4.021, 20.221], [2.198, 2.595, 21.96], [0.458, 4.995, 23.975], [9.2, 7.849, 21.96], [5.707, 0.072, 22.148], [9.177, 1.568, 18.208], [0.408, 1.442, 20.247], [5.546, 9.364, 17.93], [2.145, 2.804, 19.9], [9.539, 4.243, 18.209], [9.54, 6.881, 18.056], [5.707, 9.1, 23.538], [5.701, 2.598, 21.957], [3.836, 5.381, 18.795], [7.453, 5.0, 23.975], [9.209, 2.922, 19.8], [5.714, 1.408, 18.41], [0.448, 2.553, 23.916], [9.202, 3.85, 23.55], [5.708, 8.056, 19.884], [5.706, 5.319, 22.156], [7.416, 3.928, 19.708], [7.455, 6.438, 22.445], [4.003, 6.693, 20.36], [3.695, 0.682, 16.48], [2.209, 9.097, 23.538], [0.459, 6.432, 22.443], [7.432, 0.268, 18.53], [2.236, 9.49, 18.165], [2.214, 7.844, 21.953], [7.447, 2.557, 23.918], [3.962, 7.806, 23.911], [9.206, 5.323, 22.163], [2.234, 8.168, 19.816], [3.955, 1.186, 22.438], [0.522, 5.462, 18.734], [0.375, 6.703, 20.331], [7.436, 6.769, 20.198], [3.907, 3.984, 20.236], [0.463, 7.803, 23.91], [7.802, 0.233, 16.435], [2.206, 5.317, 22.153], [9.206, 9.102, 23.543], [3.868, 1.453, 20.235], [8.098, 3.71, 16.078], [0.456, 10.244, 23.969], [8.914, 1.96, 16.047], [3.904, 0.278, 18.469], [5.289, 4.172, 18.096], [2.203, 0.069, 22.149], [0.454, 1.185, 22.443], [2.204, 3.849, 23.546], [4.005, 9.234, 19.977], [5.708, 7.848, 21.953], [2.163, 1.261, 13.997], [1.488, 7.402, 11.851], [3.683, 1.611, 11.852], [2.473, 2.768, 16.119], [2.412, 9.744, 15.361], [10.161, 4.795, 14.814], [0.46, 9.191, 19.967], [7.015, 8.731, 10.814], [1.769, 8.124, 13.608], [9.133, 9.463, 18.304], [7.421, 5.26, 17.649], [8.947, 8.736, 16.07], [2.224, 6.717, 18.422], [4.651, 9.002, 12.138], [4.028, 10.446, 10.983], [5.245, 6.888, 18.135], [2.08, 1.538, 18.306], [7.317, 9.272, 19.928], [9.194, 1.135, 11.706], [3.55, 5.943, 14.405], [3.361, 3.532, 13.897]]}, "structure_after_r2SCAN": {"cell_angstrom": [10.5, 10.5, 29.0], "elements": "O O O O O O Si O O O O Si O Si O O O O O O Si Si O O O Si O O Si Si O O Si O O O Si Si O O O Si O Si O Si O O O O O Si Si Si O O Si Si O Si O Si O Si O O O Si O O O Si O O O Hf O O O Hf Hf Hf O O O Hf Hf O O O O O O O O O O O Hf O O Hf O Hf O Hf O O Hf Hf O O Hf O O Hf Hf Hf O O O O O Hf Hf Hf O O O O O O Hf O O O Hf Hf O O Hf Hf O O O Sn O Pm Pm Pm O O O O Pm Pm O O Sn O O O O Pm O", "tags": "100011010110110101000100011010111101001101001011100110001101101100100010121122221211212212122221111112212112212121122112222121111212211211122212111111111111111111111", "positions_angstrom": [[0.459, 5.629, 12.499], [0.661, 9.747, 8.0], [6.392, 0.08, 5.736], [7.056, 6.276, 7.625], [9.486, 3.619, 12.329], [6.738, 4.454, 9.682], [3.548, 4.322, 8.247], [6.448, 7.61, 13.101], [1.014, 5.761, 5.378], [8.13, 6.411, 14.644], [1.638, 4.265, 17.924], [2.032, 4.522, 5.676], [7.123, 5.221, 12.435], [6.935, 9.842, 9.663], [0.21, 8.219, 5.882], [8.85, 2.232, 9.318], [8.786, 9.761, 6.725], [3.526, 5.442, 9.386], [6.623, 9.384, 8.15], [3.448, 2.837, 8.895], [7.683, 5.137, 8.556], [6.762, 6.149, 13.794], [4.848, 4.446, 7.278], [6.923, 8.059, 5.8], [3.56, 4.6, 5.025], [10.277, 6.119, 9.355], [4.871, 4.346, 11.413], [0.083, 6.417, 7.789], [1.514, 10.14, 9.31], [8.781, 2.547, 7.75], [8.508, 10.253, 9.569], [3.018, 6.224, 11.862], [5.827, 8.032, 11.702], [5.465, 5.636, 14.578], [0.452, 0.403, 5.622], [1.487, 3.148, 11.787], [10.4, 6.648, 6.179], [6.131, 1.59, 6.303], [0.353, 4.735, 10.039], [3.677, 8.057, 15.56], [1.228, 3.154, 5.228], [0.35, 4.254, 11.615], [7.602, 1.926, 6.862], [0.953, 1.858, 6.189], [0.372, 7.407, 10.15], [5.069, 4.354, 5.671], [8.691, 6.006, 9.506], [2.186, 9.298, 10.555], [7.094, 2.755, 11.628], [2.431, 1.623, 6.798], [10.278, 2.245, 7.243], [2.487, 2.363, 12.872], [9.437, 0.943, 10.102], [3.51, 1.493, 7.99], [5.62, 2.829, 5.351], [5.017, 1.381, 7.456], [4.904, 8.127, 16.599], [6.5, 4.221, 11.314], [8.871, 6.285, 5.692], [4.16, 5.682, 10.852], [0.543, 0.773, 9.914], [7.275, 6.494, 6.034], [5.275, 6.838, 10.748], [8.445, 2.307, 12.418], [2.263, 4.556, 7.288], [8.531, 4.134, 7.618], [5.725, 0.358, 10.073], [10.399, 9.663, 6.555], [6.222, 5.468, 5.279], [3.064, 0.186, 8.799], [8.148, 1.709, 13.826], [7.186, 9.444, 6.615], [-0.271, 10.324, 16.079], [3.354, 10.393, 23.595], [-0.22, 2.765, 15.449], [8.552, 8.1, 19.45], [8.59, 2.746, 21.593], [6.85, 7.953, 23.549], [6.856, 10.396, 23.597], [5.101, 3.994, 23.177], [5.128, 3.029, 19.414], [6.852, 1.336, 22.072], [6.409, 7.794, 16.175], [6.946, 1.637, 19.903], [3.351, 2.7, 23.544], [-0.105, 0.212, 18.178], [3.356, 6.58, 22.071], [8.603, 0.216, 21.783], [1.362, 5.212, 15.386], [3.35, 5.144, 23.603], [-0.108, 4.155, 19.839], [1.596, 2.74, 21.592], [-0.144, 5.14, 23.607], [8.598, 7.994, 21.592], [5.105, 0.217, 21.78], [8.634, 1.664, 17.892], [-0.172, 1.574, 19.887], [4.978, 9.458, 17.585], [1.56, 2.918, 19.542], [8.976, 4.369, 17.773], [8.946, 7.022, 17.673], [5.105, 9.245, 23.169], [5.099, 2.744, 21.589], [3.262, 5.476, 18.428], [6.851, 5.145, 23.607], [8.62, 3.068, 19.43], [5.135, 1.514, 18.076], [-0.154, 2.698, 23.548], [8.6, 3.995, 23.182], [5.134, 8.16, 19.532], [5.104, 5.464, 21.787], [6.842, 4.077, 19.219], [6.853, 6.584, 22.077], [3.4, 6.817, 19.983], [3.171, 0.794, 16.183], [1.607, 9.242, 23.17], [-0.143, 6.578, 22.075], [6.851, 0.376, 18.199], [1.684, 9.578, 17.784], [1.612, 7.989, 21.585], [6.845, 2.702, 23.55], [3.36, 7.951, 23.543], [8.604, 5.468, 21.795], [1.68, 8.268, 19.453], [3.353, 1.331, 22.07], [-0.06, 5.58, 18.364], [-0.238, 6.82, 19.954], [6.852, 6.898, 19.841], [3.349, 4.111, 19.87], [-0.139, 7.948, 23.542], [7.263, 0.294, 16.158], [1.604, 5.462, 21.785], [8.604, 9.247, 23.175], [3.271, 1.588, 19.877], [7.657, 3.749, 15.628], [-0.146, 10.389, 23.6], [8.453, 1.985, 15.778], [3.346, 0.387, 18.159], [4.708, 4.282, 17.673], [1.601, 0.214, 21.781], [-0.148, 1.33, 22.074], [1.602, 3.994, 23.177], [3.429, 9.354, 19.634], [5.106, 7.993, 21.585], [1.785, 1.248, 13.8], [1.369, 7.384, 11.811], [3.563, 1.623, 11.843], [1.974, 2.83, 15.89], [1.859, 9.82, 15.225], [9.784, 4.802, 14.639], [-0.077, 9.306, 19.632], [6.964, 8.69, 10.777], [1.621, 8.07, 13.556], [8.566, 9.585, 18.039], [6.869, 5.304, 17.146], [8.413, 8.76, 15.919], [1.638, 6.813, 18.054], [4.583, 9.011, 12.069], [3.994, 10.487, 10.979], [4.685, 6.969, 17.788], [1.504, 1.628, 17.956], [6.708, 9.408, 19.601], [9.215, 1.112, 11.655], [3.156, 5.995, 14.333], [3.052, 3.538, 13.835]]}, "notes_on_the_results": {"known_limit": "Where our DFT code holds a lanthanide's 4f shell in the core, it uses pslibrary's PAW files with an added f projector. That projector was set by agreement with VASP, so a repeat in VASP isn't wholly independent. "}, "run_times": ["melt and quench of 2 cells with the learned potential PET-MAD, 64 runs (165 atoms): 2,199 to 6,314 s each on 4 vCPUs (AMD EPYC, Intel Xeon).", "r²SCAN relaxation in our DFT code, 126 runs (165 atoms): 157 to 1,215 s each on 16 vCPUs (AMD EPYC, Intel Xeon).", "HSE06 single point in our DFT code, 4 runs (165 atoms): 413 to 1,012 s each on 16 vCPUs (AMD EPYC, Intel Xeon)."]}